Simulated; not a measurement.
{"material": "Ca(111) on CaO(001) (rock salt structure)", "family": "metal films on oxides and halides", "design": {"metal": "Ca(111)", "substrate": "CaO(001)"}, "interface": "Ca(111) on CaO(001) (rock salt structure)", "metal_structure": "fcc", "model": "A clean film on a clean face, at 0 K. It is strained to a common cell with at least six of its atoms to a layer, and never to a smaller one or a multiple of that, even where the two lattices match, so it usually meets the face at many different sites. The work of adhesion is the work to part them, or twice the metal's surface energy if that is less. The contact angle follows from it by the Young–Dupré equation.", "method": "r²SCAN+rVV10 with PAW at 450 eV, in the DFT code. The learned potential PET-MAD searched for the face's reconstruction and the film's placing, and DFT relaxed the lowest that it found, with the ceramic's lower half held and the film's outer layers rigid. There is no dipole correction. Each material's crystal and surface energy, and an insulator's band edges, were calculated once beforehand, and aren't among this design's timed runs.", "check_against_measurements": {"summary": "The work of adhesion was compared with published wetting, mostly read at second hand (Harding 1970, Ogino 1973, Li 1992, Gladkikh 2015, and others). Nearly all is of liquid drops, whose works were divided by 0.78, the median ratio of the liquids' measured tensions to the calculated surface energies. On 46 pairs, changes were 0.73 J/m² off, against 0.84 for predicting none, but changes of substrate alone were no better than predicting none, and Fe, Co and Ni on silica came out about 1 J/m² too low. So the least change is supported only for a change of metal. A single contact angle, fitted to all pairs, does better, at 0.60. Pairs that reacted in the laboratory were left out, though some are allowed here, such as Ti on MgO. The angle was not scored, and the height and the barrier are unchecked. Three pairs that were found later, on Y₂O₃ and BaTiO₃, were missed by 0.4 to 0.6 J/m², and leave those figures nearly as they are. Only 16 of the listed crystals were compared, so the rest are unchecked, as are films of Sb, Bi and compounds.", "properties": {"work of adhesion": {"bar": "missed, with an error in a change of 0.73 J/m² where at most 0.45 was allowed, and 73% of signs right where 80% were needed", "least_change_taken_as_resolved": "0.8 J/m²"}}, "failed": {"a work of adhesion's change between two substrates": "an error in a change of 0.68 J/m², against a bar of 0.45 and 0.60 for predicting no change"}}, "work_of_adhesion_J_per_m2": 0.57, "work_to_part_J_per_m2": 0.57, "work_to_part_before_sides_relax_J_per_m2": 0.86, "work_to_part_by_PET_MAD_J_per_m2": 0.37, "given_back_as_sides_relax_J_per_m2": {"film": 0.12, "ceramic": 0.16}, "contact_angle_degrees": 89, "metal_surface_energy_J_per_m2": 0.56, "ceramic_surface_energy_mean_of_both_faces_J_per_m2": 0.93, "first_layer_above_highest_ceramic_atom_angstrom": 2.76, "first_layer_to_nearest_ceramic_atom": {"Ca–Ca": {"least_angstrom": 3.41, "mean_angstrom": 3.61, "film_atoms": 7, "film_atoms_near_the_least": 4, "near_means_within_angstrom": 0.35}, "Ca–O": {"least_angstrom": 2.43, "mean_angstrom": 3.03, "film_atoms": 7, "film_atoms_near_the_least": 4, "near_means_within_angstrom": 0.35}}, "in_the_top_angstrom_of_a_cell_of_the_bare_face": "1 Ca and 1 O", "area_angstrom2": 91.4, "film_principal_strains": [-0.0052, -0.0154], "angle_as_laid_between_film_shortest_in_plane_bond_and_face_shortest_repeat_degrees": 0.0, "k_mesh": [4, 2, 1], "electron_barrier_with_HSE06_edges_eV": 1.34, "ceramic_HSE06_gap_on_its_mesh_eV": 5.31, "barrier_range_over_the_middle_atoms_eV": 0.48, "barrier_definition": "The bulk's HSE06 conduction edge, lined up on the electrostatic potential at the slab's middle atoms, less the slab's r²SCAN+rVV10 Fermi level. The range is the span of those atoms' line-ups. That span is between single sites of a thin, relaxed slab, and isn't the mean's error. In 173 test designs the innermost atoms alone moved the mean by at most about 0.25 eV.", "bulk_HSE06_and_r2SCAN_edges_seconds_on_16_CPUs": 8, "structure_relaxed_by_PET_MAD": {"cell_angstrom": [[-6.76, 0.0, 0.0], [-3.38, -13.519, 0.0], [0.0, 0.0, 30.886]], "elements": ["Ca", "Ca", "Ca", "Ca", "Ca", "Ca", "Ca", "Ca", "O", "O", "O", "O", "O", "O", "O", "O", "Ca", "Ca", "Ca", "Ca", "Ca", "Ca", "Ca", "Ca", "O", "O", "O", "O", "O", "O", "O", "O", "Ca", "Ca", "Ca", "Ca", "Ca", "Ca", "Ca", "Ca", "O", "O", "O", "O", "O", "O", "O", "O", "Ca", "Ca", "Ca", "Ca", "Ca", "Ca", "Ca", "Ca", "O", "O", "O", "O", "O", "O", "O", "O", "Ca", "Ca", "Ca", "Ca", "Ca", "Ca", "Ca", "Ca", "Ca", "Ca", "Ca", "Ca", "Ca", "Ca", "Ca", "Ca", "Ca", "Ca", "Ca", "Ca", "Ca", "Ca", "Ca", "Ca", "Ca", "Ca", "Ca", "Ca"], "positions_angstrom": [[-5.07, -8.45, 5.5], [-5.07, -5.07, 5.5], [-5.07, -1.69, 5.5], [-8.45, -8.45, 5.5], [-1.69, -5.07, 5.5], [-1.69, -1.69, 5.5], [-5.07, -11.83, 5.5], [-8.45, -11.83, 5.5], [-6.76, -6.76, 5.522], [-6.76, -3.38, 5.522], [-6.76, -0.001, 5.522], [-3.38, -6.76, 5.522], [-3.38, -3.38, 5.522], [-3.38, -0.001, 5.522], [-6.76, -10.14, 5.522], [-3.38, -10.14, 5.522], [-6.76, -10.139, 7.859], [-6.76, -6.76, 7.859], [-6.76, -3.38, 7.859], [-3.38, -10.139, 7.859], [-3.38, -6.76, 7.859], [-3.38, -3.38, 7.859], [-3.38, 0.0, 7.859], [0.0, 0.0, 7.859], [-5.07, -8.45, 7.859], [-5.07, -5.07, 7.859], [-5.07, -1.69, 7.859], [-8.45, -8.45, 7.859], [-1.69, -5.07, 7.859], [-1.69, -1.69, 7.859], [-5.07, -11.829, 7.859], [-8.45, -11.829, 7.859], [-5.067, -8.451, 10.222], [-5.067, -5.071, 10.249], [-5.067, -1.691, 10.252], [-8.447, -8.436, 10.239], [-1.688, -5.067, 10.26], [-1.688, -1.695, 10.26], [-5.068, -11.846, 10.24], [-8.447, -11.831, 10.214], [-6.714, -6.767, 10.327], [-6.722, -3.38, 10.332], [0.046, 0.007, 10.326], [-3.423, -6.767, 10.324], [-3.417, -3.381, 10.331], [-3.424, 0.006, 10.325], [-6.76, -10.141, 10.298], [-3.377, -10.14, 10.298], [-6.757, -10.143, 12.628], [-6.802, -6.779, 12.71], [-6.802, -3.382, 12.72], [-3.373, -10.144, 12.628], [-3.326, -6.777, 12.71], [-3.329, -3.383, 12.723], [-3.327, 0.011, 12.711], [-6.804, 0.013, 12.712], [-5.067, -8.538, 12.992], [-5.065, -5.108, 13.001], [-5.066, -1.663, 12.998], [-8.446, -8.445, 12.535], [-1.687, -5.075, 12.543], [-1.687, -1.686, 12.542], [-5.066, -11.835, 12.533], [-8.448, -11.751, 13.012], [-8.441, -11.391, 15.387], [-11.82, -8.945, 15.376], [-8.439, -7.371, 16.076], [-8.438, -15.092, 15.387], [-11.821, -12.998, 16.097], [-15.197, -18.753, 15.386], [-11.808, -16.943, 16.158], [-10.608, -11.078, 18.93], [-7.228, -9.334, 18.907], [-10.719, -7.263, 18.919], [-10.669, -15.001, 19.069], [-14.103, -13.144, 18.926], [-10.664, -18.923, 19.066], [-14.113, -16.963, 18.922], [-12.909, -11.192, 22.183], [-9.529, -9.26, 22.183], [-6.15, -7.329, 22.183], [-12.909, -15.054, 22.183], [-9.529, -13.123, 22.183], [-12.909, -18.917, 22.183], [-9.529, -16.986, 22.183], [-8.403, -11.192, 25.386], [-11.782, -9.26, 25.386], [-8.403, -7.329, 25.386], [-8.403, -15.054, 25.386], [-11.782, -13.123, 25.386], [-15.162, -18.917, 25.386], [-11.782, -16.985, 25.386]]}, "structure_relaxed_by_DFT": {"cell_angstrom": [[-6.76, 0.0, 0.0], [-3.38, -13.519, 0.0], [0.0, 0.0, 30.886]], "elements": ["Ca", "Ca", "Ca", "Ca", "Ca", "Ca", "Ca", "Ca", "O", "O", "O", "O", "O", "O", "O", "O", "Ca", "Ca", "Ca", "Ca", "Ca", "Ca", "Ca", "Ca", "O", "O", "O", "O", "O", "O", "O", "O", "Ca", "Ca", "Ca", "Ca", "Ca", "Ca", "Ca", "Ca", "O", "O", "O", "O", "O", "O", "O", "O", "Ca", "Ca", "Ca", "Ca", "Ca", "Ca", "Ca", "Ca", "O", "O", "O", "O", "O", "O", "O", "O", "Ca", "Ca", "Ca", "Ca", "Ca", "Ca", "Ca", "Ca", "Ca", "Ca", "Ca", "Ca", "Ca", "Ca", "Ca", "Ca", "Ca", "Ca", "Ca", "Ca", "Ca", "Ca", "Ca", "Ca", "Ca", "Ca", "Ca", "Ca"], "positions_angstrom": [[-5.07, -8.45, 5.5], [-5.07, -5.07, 5.5], [-5.07, -1.69, 5.5], [-8.45, -8.45, 5.5], [-1.69, -5.07, 5.5], [-1.69, -1.69, 5.5], [-5.07, -11.83, 5.5], [-8.45, -11.83, 5.5], [-6.76, -6.76, 5.522], [-6.76, -3.38, 5.522], [-6.76, -0.001, 5.522], [-3.38, -6.76, 5.522], [-3.38, -3.38, 5.522], [-3.38, -0.001, 5.522], [-6.76, -10.14, 5.522], [-3.38, -10.14, 5.522], [-6.76, -10.139, 7.859], [-6.76, -6.76, 7.859], [-6.76, -3.38, 7.859], [-3.38, -10.139, 7.859], [-3.38, -6.76, 7.859], [-3.38, -3.38, 7.859], [-3.38, 0.0, 7.859], [0.0, 0.0, 7.859], [-5.07, -8.45, 7.859], [-5.07, -5.07, 7.859], [-5.07, -1.69, 7.859], [-8.45, -8.45, 7.859], [-1.69, -5.07, 7.859], [-1.69, -1.69, 7.859], [-5.07, -11.829, 7.859], [-8.45, -11.829, 7.859], [-5.069, -8.449, 10.254], [-5.069, -5.072, 10.279], [-5.069, -1.692, 10.278], [-8.448, -8.441, 10.23], [-1.69, -5.07, 10.239], [-1.689, -1.693, 10.239], [-5.069, -11.841, 10.23], [-8.448, -11.834, 10.252], [-6.722, -6.767, 10.283], [-6.727, -3.381, 10.285], [0.038, 0.004, 10.283], [-3.416, -6.767, 10.283], [-3.411, -3.381, 10.285], [-3.416, 0.004, 10.282], [-6.759, -10.141, 10.263], [-3.378, -10.141, 10.264], [-6.758, -10.142, 12.608], [-6.814, -6.773, 12.676], [-6.812, -3.383, 12.674], [-3.376, -10.144, 12.607], [-3.321, -6.774, 12.675], [-3.323, -3.382, 12.675], [-3.322, 0.008, 12.675], [-6.814, 0.007, 12.676], [-5.066, -8.511, 12.86], [-5.068, -5.099, 12.867], [-5.067, -1.67, 12.873], [-8.447, -8.449, 12.494], [-1.688, -5.07, 12.49], [-1.688, -1.692, 12.489], [-5.067, -11.833, 12.493], [-8.447, -11.779, 12.864], [-8.44, -11.416, 15.3], [-11.818, -8.91, 15.301], [-8.437, -7.413, 16.05], [-8.438, -15.098, 15.304], [-11.82, -12.956, 16.062], [-15.197, -18.742, 15.299], [-11.807, -16.946, 16.111], [-10.602, -11.056, 18.92], [-7.222, -9.348, 18.904], [-10.738, -7.248, 18.902], [-10.689, -14.993, 19.056], [-14.12, -13.154, 18.905], [-10.687, -18.928, 19.054], [-14.142, -16.96, 18.898], [-12.91, -11.188, 22.172], [-9.53, -9.257, 22.172], [-6.15, -7.325, 22.172], [-12.91, -15.051, 22.172], [-9.53, -13.119, 22.172], [-12.91, -18.913, 22.172], [-9.53, -16.982, 22.172], [-8.404, -11.188, 25.376], [-11.783, -9.257, 25.376], [-8.404, -7.325, 25.376], [-8.404, -15.051, 25.376], [-11.783, -13.119, 25.376], [-15.163, -18.913, 25.376], [-11.783, -16.982, 25.376]]}, "notes_on_the_results": {"warnings": ["The ceramic's top, from which the height is taken, is at its highest O, and 0.25 Å above the bare face's. Of the atoms in its outer 1 Å, 4 of 8 O have risen by 0.26 to 0.28 Å and 4 of 8 O have sunk by 0.10 to 0.11 Å. The rest have kept their heights within 0.1 Å."]}, "run_times": ["search of a film's placings with PET-MAD (92 atoms): 69 s on 16 vCPUs (AMD EPYC).", "r²SCAN+rVV10 relaxation of a slab, 5 runs (28 to 92 atoms): 47 to 268 s each on 16 vCPUs (AMD EPYC, Intel Xeon).", "r²SCAN+rVV10 levels of a slab (92 atoms): 72 s on 16 vCPUs (AMD EPYC)."]}